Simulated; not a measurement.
{"material": "amorphous Ga₀.₉Si₀.₁O₁.₅₅ on 4H-SiC", "family": "amorphous insulators on GaN and silicon carbide", "design": {"channel": "4H-SiC", "host": "Ga", "guest": "Si", "share": 0.1, "nitrogen": 0}, "what": "one periodic stack of amorphous Ga₀.₉Si₀.₁O₁.₅₅ and 4H-SiC(0001), with two interfaces", "formula": "Ga40C120H24O80Si124", "method": "Quenched from the melt with the learned potential PET-MAD, and partly relaxed in r²SCAN with the channel's inner planes held. The barriers use this stack's line-up, HSE06 edges for the channel, and dielectric-dependent PBE0 edges for the vibrating glass. The channel is two mirrored halves, whose backs are capped with hydrogen and face each other across a gap.", "check_against_measurements": {"summary": "Barriers for holes were compared with 18 photoemission values from three groups, mostly of simple oxides on GaN. A change of insulator within one group's values was 0.63 eV off, against 1.03 eV for predicting no change, but among the metal oxides alone it was hardly better than predicting no change. Barriers for electrons failed the same check (1.6 eV off, no better than no change), and oxynitrides, the interface's own dipole and the other properties are unchecked.", "properties": {"barrier for holes": {"bar": "missed, with an error in a change of 0.63 eV, where 0.5 was allowed and predicting no change gives 1.03", "least_change_taken_as_resolved": "0.65 eV"}}, "failed": {"barrier for electrons": "an error in a change of 1.63 eV, against a bar of 0.50 and 1.60 for predicting no change"}}, "known_limit": "Against 12 measured cases on GaN and SiC, ten of this method's conduction edges were within about 0.8 eV, as often high as low. MgO's was about 3 eV too low, and that of an oxide of Al and Ti 1.5 eV too high. So a change in the barrier for electrons between insulators was no better than predicting none.", "caveats": ["By our own rule, a cell is partly crystallised if its cations' strongest Bragg peak is over half a perfect crystal's. Glassy ones have 0.15 to 0.4 of it, and some lie between.", "The hybrid's gaps of these glasses can miss those of real films by about 2 eV either way. Silica's is 9.9 eV against a measured 8.9 (Afanas'ev and Stesmans, 2000), and MgO's barriers on GaN are 2.3 eV for holes and 0.1 for electrons, against a measured 1.2 and 2.8 (Supardan and colleagues, 2019)."], "quench_ps": 13.8, "partly_crystallised": false, "strongest_bragg_peak_of_the_cations": 0.352, "barriers_ev": {"electrons": -0.43, "holes": 2.458}, "r2scan_gap_at_one_k_point_ev": 2.26, "largest_force_left_ev_angstrom": 0.13, "structure_from_learned_potential": {"lattice_angstrom": [[9.228, 5.328, 0.0], [-9.228, 5.328, 0.0], [0.0, 0.0, 45.039]], "sites_fractional": [["Si", 0.0005, 0.5055, 0.6093], ["Si", 0.1688, 0.8355, 0.6083], ["Si", 0.0031, 0.0015, 0.6091], ["Si", 0.166, 0.3329, 0.6086], ["Si", 0.3351, 0.6698, 0.6079], ["Si", 0.3352, 0.1678, 0.6076], ["Si", 0.4954, 0.4999, 0.6098], ["Si", 0.6648, 0.8348, 0.6086], ["Si", 0.4999, 1.0, 0.6075], ["Si", 0.6683, 0.3372, 0.6082], ["Si", 0.8341, 0.6697, 0.6079], ["Si", 0.8308, 0.1709, 0.6102], ["C", 0.1678, 0.6693, 0.5947], ["C", 0.3336, 0.0006, 0.5942], ["C", 0.167, 0.1669, 0.5944], ["C", 0.3313, 0.5014, 0.5945], ["C", 0.4998, 0.8347, 0.5936], ["C", 0.5004, 0.3357, 0.5948], ["C", 0.6658, 0.6668, 0.5952], ["C", 0.8361, 0.0035, 0.5961], ["C", 0.6651, 0.1682, 0.5944], ["C", 0.8345, 0.5034, 0.5942], ["C", 0.0016, 0.8357, 0.5947], ["C", 0.9997, 0.3367, 0.5957], ["Si", 0.1668, 0.6669, 0.5527], ["Si", 0.3333, 0.9999, 0.5524], ["Si", 0.1664, 0.1665, 0.5526], ["Si", 0.3329, 0.5002, 0.5528], ["Si", 0.4999, 0.8334, 0.5523], ["Si", 0.5001, 0.334, 0.5528], ["Si", 0.6661, 0.6663, 0.5531], ["Si", 0.8341, 0.0009, 0.5534], ["Si", 0.6664, 0.1669, 0.5527], ["Si", 0.8335, 0.5004, 0.5525], ["Si", 0.0002, 0.8339, 0.5526], ["Si", 0.9998, 0.334, 0.5533], ["C", 0.1667, 0.5, 0.5387], ["C", 0.3333, 0.8333, 0.5387], ["C", 0.1667, 1.0, 0.5387], ["C", 0.3333, 0.3333, 0.5387], ["C", 0.5, 0.6667, 0.5387], ["C", 0.5, 0.1667, 0.5387], ["C", 0.6667, 0.5, 0.5387], ["C", 0.8333, 0.8333, 0.5387], ["C", 0.6667, 1.0, 0.5387], ["C", 0.8333, 0.3333, 0.5387], ["C", 0.0, 0.6667, 0.5387], ["C", 0.0, 0.1667, 0.5387], ["Si", 0.1667, 0.5, 0.4966], ["Si", 0.3333, 0.8333, 0.4966], ["Si", 0.1667, 1.0, 0.4966], ["Si", 0.3333, 0.3333, 0.4966], ["Si", 0.5, 0.6667, 0.4966], ["Si", 0.5, 0.1667, 0.4966], ["Si", 0.6667, 0.5, 0.4966], ["Si", 0.8333, 0.8333, 0.4966], ["Si", 0.6667, 1.0, 0.4966], ["Si", 0.8333, 0.3333, 0.4966], ["Si", 0.0, 0.6667, 0.4966], ["Si", 0.0, 0.1667, 0.4966], ["C", 0.1667, 0.6667, 0.4826], ["C", 0.3333, 0.0, 0.4826], ["C", 0.1667, 0.1667, 0.4826], ["C", 0.3333, 0.5, 0.4826], ["C", 0.5, 0.8333, 0.4826], ["C", 0.5, 0.3333, 0.4826], ["C", 0.6667, 0.6667, 0.4826], ["C", 0.8333, 0.0, 0.4826], ["C", 0.6667, 0.1667, 0.4826], ["C", 0.8333, 0.5, 0.4826], ["C", 0.0, 0.8333, 0.4826], ["C", 0.0, 0.3333, 0.4826], ["Si", 0.1667, 0.6667, 0.4407], ["Si", 0.3333, 0.0, 0.4407], ["Si", 0.1667, 0.1667, 0.4407], ["Si", 0.3333, 0.5, 0.4407], ["Si", 0.5, 0.8333, 0.4407], ["Si", 0.5, 0.3333, 0.4407], ["Si", 0.6667, 0.6667, 0.4407], ["Si", 0.8333, 0.0, 0.4407], ["Si", 0.6667, 0.1667, 0.4407], ["Si", 0.8333, 0.5, 0.4407], ["Si", 0.0, 0.8333, 0.4407], ["Si", 0.0, 0.3333, 0.4407], ["C", 1.0, 0.5, 0.4269], ["C", 0.1667, 0.8333, 0.4269], ["C", 0.0, 0.0, 0.4269], ["C", 0.1667, 0.3333, 0.4269], ["C", 0.3333, 0.6667, 0.4269], ["C", 0.3333, 0.1667, 0.4269], ["C", 0.5, 0.5, 0.4269], ["C", 0.6667, 0.8333, 0.4269], ["C", 0.5, 1.0, 0.4269], ["C", 0.6667, 0.3333, 0.4269], ["C", 0.8333, 0.6667, 0.4269], ["C", 0.8333, 0.1667, 0.4269], ["Si", 1.0, 0.5, 0.3848], ["Si", 0.1667, 0.8333, 0.3848], ["Si", 0.0, 0.0, 0.3848], ["Si", 0.1667, 0.3333, 0.3848], ["Si", 0.3333, 0.6667, 0.3848], ["Si", 0.3333, 0.1667, 0.3848], ["Si", 0.5, 0.5, 0.3848], ["Si", 0.6667, 0.8333, 0.3848], ["Si", 0.5, 1.0, 0.3848], ["Si", 0.6667, 0.3333, 0.3848], ["Si", 0.8333, 0.6667, 0.3848], ["Si", 0.8333, 0.1667, 0.3848], ["C", 0.1667, 0.6667, 0.3708], ["C", 0.3333, 0.0, 0.3708], ["C", 0.1667, 0.1667, 0.3708], ["C", 0.3333, 0.5, 0.3708], ["C", 0.5, 0.8333, 0.3708], ["C", 0.5, 0.3333, 0.3708], ["C", 0.6667, 0.6667, 0.3708], ["C", 0.8333, 0.0, 0.3708], ["C", 0.6667, 0.1667, 0.3708], ["C", 0.8333, 0.5, 0.3708], ["C", 0.0, 0.8333, 0.3708], ["C", 0.0, 0.3333, 0.3708], ["H", 0.1667, 0.6667, 0.3471], ["H", 0.3333, 0.0, 0.3471], ["H", 0.1667, 0.1667, 0.3471], ["H", 0.3333, 0.5, 0.3471], ["H", 0.5, 0.8333, 0.3471], ["H", 0.5, 0.3333, 0.3471], ["H", 0.6667, 0.6667, 0.3471], ["H", 0.8333, 0.0, 0.3471], ["H", 0.6667, 0.1667, 0.3471], ["H", 0.8333, 0.5, 0.3471], ["H", 0.0, 0.8333, 0.3471], ["H", 0.0, 0.3333, 0.3471], ["Si", 0.9975, 0.5012, 0.9972], ["Si", 0.1657, 0.8369, 0.9994], ["Si", 0.9989, 0.9988, 0.0007], ["Si", 0.1655, 0.3332, 0.9995], ["Si", 0.3322, 0.671, 0.998], ["Si", 0.3323, 0.1715, 0.9989], ["Si", 0.5002, 0.5024, 0.0006], ["Si", 0.6679, 0.8376, 0.9996], ["Si", 0.4973, 0.0015, 0.0007], ["Si", 0.6631, 0.3343, 0.0011], ["Si", 0.8341, 0.6675, 0.9998], ["Si", 0.8303, 0.1699, 0.0012], ["C", 0.1636, 0.6669, 0.0127], ["C", 0.3322, 0.0043, 0.0137], ["C", 0.166, 0.1678, 0.0139], ["C", 0.3318, 0.5024, 0.0127], ["C", 0.4998, 0.8352, 0.0135], ["C", 0.4976, 0.335, 0.0144], ["C", 0.667, 0.6701, 0.0138], ["C", 0.8329, 0.0032, 0.0138], ["C", 0.6642, 0.1678, 0.0147], ["C", 0.8331, 0.4999, 0.0133], ["C", 0.9991, 0.8332, 0.0144], ["C", 0.9997, 0.3364, 0.0131], ["Si", 0.1657, 0.6662, 0.055], ["Si", 0.3329, 0.0009, 0.0556], ["Si", 0.167, 0.1669, 0.0558], ["Si", 0.3329, 0.5007, 0.0553], ["Si", 0.4998, 0.8333, 0.0556], ["Si", 0.4992, 0.3332, 0.056], ["Si", 0.6668, 0.6674, 0.0558], ["Si", 0.833, 0.0003, 0.0559], ["Si", 0.6661, 0.1666, 0.0563], ["Si", 0.8341, 0.5003, 0.0555], ["Si", 0.0, 0.8331, 0.0559], ["Si", 0.0003, 0.3345, 0.0555], ["C", 0.1667, 0.5, 0.0698], ["C", 0.3333, 0.8333, 0.0698], ["C", 0.1667, 1.0, 0.0698], ["C", 0.3333, 0.3333, 0.0698], ["C", 0.5, 0.6667, 0.0698], ["C", 0.5, 0.1667, 0.0698], ["C", 0.6667, 0.5, 0.0698], ["C", 0.8333, 0.8333, 0.0698], ["C", 0.6667, 1.0, 0.0698], ["C", 0.8333, 0.3333, 0.0698], ["C", 0.0, 0.6667, 0.0698], ["C", 0.0, 0.1667, 0.0698], ["Si", 0.1667, 0.5, 0.1118], ["Si", 0.3333, 0.8333, 0.1118], ["Si", 0.1667, 1.0, 0.1118], ["Si", 0.3333, 0.3333, 0.1118], ["Si", 0.5, 0.6667, 0.1118], ["Si", 0.5, 0.1667, 0.1118], ["Si", 0.6667, 0.5, 0.1118], ["Si", 0.8333, 0.8333, 0.1118], ["Si", 0.6667, 1.0, 0.1118], ["Si", 0.8333, 0.3333, 0.1118], ["Si", 0.0, 0.6667, 0.1118], ["Si", 0.0, 0.1667, 0.1118], ["C", 0.1667, 0.6667, 0.1258], ["C", 0.3333, 0.0, 0.1258], ["C", 0.1667, 0.1667, 0.1258], ["C", 0.3333, 0.5, 0.1258], ["C", 0.5, 0.8333, 0.1258], ["C", 0.5, 0.3333, 0.1258], ["C", 0.6667, 0.6667, 0.1258], ["C", 0.8333, 0.0, 0.1258], ["C", 0.6667, 0.1667, 0.1258], ["C", 0.8333, 0.5, 0.1258], ["C", 0.0, 0.8333, 0.1258], ["C", 0.0, 0.3333, 0.1258], ["Si", 0.1667, 0.6667, 0.1677], ["Si", 0.3333, 0.0, 0.1677], ["Si", 0.1667, 0.1667, 0.1677], ["Si", 0.3333, 0.5, 0.1677], ["Si", 0.5, 0.8333, 0.1677], ["Si", 0.5, 0.3333, 0.1677], ["Si", 0.6667, 0.6667, 0.1677], ["Si", 0.8333, 0.0, 0.1677], ["Si", 0.6667, 0.1667, 0.1677], ["Si", 0.8333, 0.5, 0.1677], ["Si", 0.0, 0.8333, 0.1677], ["Si", 0.0, 0.3333, 0.1677], ["C", 1.0, 0.5, 0.1816], ["C", 0.1667, 0.8333, 0.1816], ["C", 0.0, 0.0, 0.1816], ["C", 0.1667, 0.3333, 0.1816], ["C", 0.3333, 0.6667, 0.1816], ["C", 0.3333, 0.1667, 0.1816], ["C", 0.5, 0.5, 0.1816], ["C", 0.6667, 0.8333, 0.1816], ["C", 0.5, 1.0, 0.1816], ["C", 0.6667, 0.3333, 0.1816], ["C", 0.8333, 0.6667, 0.1816], ["C", 0.8333, 0.1667, 0.1816], ["Si", 1.0, 0.5, 0.2236], ["Si", 0.1667, 0.8333, 0.2236], ["Si", 0.0, 0.0, 0.2236], ["Si", 0.1667, 0.3333, 0.2236], ["Si", 0.3333, 0.6667, 0.2236], ["Si", 0.3333, 0.1667, 0.2236], ["Si", 0.5, 0.5, 0.2236], ["Si", 0.6667, 0.8333, 0.2236], ["Si", 0.5, 1.0, 0.2236], ["Si", 0.6667, 0.3333, 0.2236], ["Si", 0.8333, 0.6667, 0.2236], ["Si", 0.8333, 0.1667, 0.2236], ["C", 0.1667, 0.6667, 0.2376], ["C", 0.3333, 0.0, 0.2376], ["C", 0.1667, 0.1667, 0.2376], ["C", 0.3333, 0.5, 0.2376], ["C", 0.5, 0.8333, 0.2376], ["C", 0.5, 0.3333, 0.2376], ["C", 0.6667, 0.6667, 0.2376], ["C", 0.8333, 0.0, 0.2376], ["C", 0.6667, 0.1667, 0.2376], ["C", 0.8333, 0.5, 0.2376], ["C", 0.0, 0.8333, 0.2376], ["C", 0.0, 0.3333, 0.2376], ["H", 0.1667, 0.6667, 0.2614], ["H", 0.3333, 0.0, 0.2614], ["H", 0.1667, 0.1667, 0.2614], ["H", 0.3333, 0.5, 0.2614], ["H", 0.5, 0.8333, 0.2614], ["H", 0.5, 0.3333, 0.2614], ["H", 0.6667, 0.6667, 0.2614], ["H", 0.8333, 0.0, 0.2614], ["H", 0.6667, 0.1667, 0.2614], ["H", 0.8333, 0.5, 0.2614], ["H", 0.0, 0.8333, 0.2614], ["H", 0.0, 0.3333, 0.2614], ["Ga", 0.8057, 0.9817, 0.93], ["Ga", 0.9902, 0.715, 0.7361], ["O", 0.9921, 0.8833, 0.7372], ["O", 0.7927, 0.0026, 0.7407], ["O", 0.333, 0.4754, 0.7502], ["O", 0.2292, 0.0471, 0.6947], ["O", 0.4104, 0.8968, 0.9082], ["Si", 0.8127, 0.9961, 0.7042], ["O", 0.4957, 0.0049, 0.9641], ["O", 0.6375, 0.66, 0.7417], ["Ga", 0.3026, 0.8203, 0.942], ["Ga", 0.6869, 0.6729, 0.9449], ["O", 0.9716, 0.5066, 0.8083], ["O", 0.3727, 0.3311, 0.9022], ["O", 0.0145, 0.6962, 0.693], ["O", 0.5115, 0.6661, 0.6914], ["O", 0.4611, 0.7875, 0.7538], ["O", 0.3345, 0.687, 0.9624], ["O", 0.6843, 0.3494, 0.6443], ["Ga", 0.3104, 0.7332, 0.8822], ["O", 0.4758, 0.4851, 0.7961], ["Ga", 0.5634, 0.134, 0.7761], ["O", 0.1613, 0.569, 0.8531], ["O", 0.0077, 0.3972, 0.9059], ["O", 0.6444, 0.023, 0.7909], ["O", 0.8443, 0.5444, 0.8923], ["Ga", 0.8039, 0.4757, 0.7917], ["O", 0.9689, 0.1324, 0.6947], ["O", 0.4661, 0.8716, 0.8572], ["Ga", 0.5186, 0.8361, 0.6697], ["Ga", 0.0135, 0.0029, 0.7686], ["O", 0.8512, 0.679, 0.6449], ["O", 0.0018, 0.5312, 0.6456], ["O", 0.8211, 0.1822, 0.6455], ["O", 0.8301, 0.8844, 0.7897], ["O", 0.6177, 0.6533, 0.862], ["Ga", 0.5602, 0.0271, 0.8847], ["O", 0.1638, 0.7043, 0.9104], ["O", 0.5756, 0.3981, 0.8528], ["O", 0.9883, 0.4813, 0.9596], ["Ga", 0.8029, 0.7118, 0.882], ["O", 0.2515, 0.7506, 0.8098], ["O", 0.3297, 0.1918, 0.9616], ["O", 0.1706, 0.8362, 0.6459], ["O", 0.8374, 0.5336, 0.7511], ["Ga", 0.3273, 0.1524, 0.73], ["O", 0.6507, 0.8338, 0.6437], ["O", 0.5142, 0.3247, 0.7382], ["Ga", 0.1851, 0.1702, 0.668], ["O", 0.7803, 0.6164, 0.8106], ["O", 0.1652, 0.2702, 0.8659], ["O", 0.7001, 0.0677, 0.9139], ["Ga", 0.3493, 0.4983, 0.6724], ["O", 0.1709, 0.3183, 0.6446], ["O", 0.0252, 0.9974, 0.647], ["Si", 0.6599, 0.6732, 0.7055], ["O", 0.1546, 0.3189, 0.963], ["Ga", 0.8637, 0.1879, 0.7593], ["Ga", 0.6963, 0.1915, 0.6727], ["Ga", 0.2347, 0.8918, 0.787], ["O", 0.2063, 0.4926, 0.7978], ["O", 0.2638, 0.3218, 0.6961], ["Ga", 0.9971, 0.3047, 0.9419], ["O", 0.3358, 0.573, 0.892], ["O", 0.3467, 0.8365, 0.6913], ["O", 0.4918, 0.9919, 0.6444], ["Ga", 0.1676, 0.6643, 0.6706], ["O", 0.4765, 0.4911, 0.6452], ["O", 0.1792, 0.0677, 0.9045], ["Ga", 0.352, 0.8446, 0.7328], ["Si", 0.1379, 0.5765, 0.817], ["O", 0.723, 0.2353, 0.7507], ["O", 0.9367, 0.8299, 0.8565], ["O", 0.8313, 0.6606, 0.9639], ["O", 0.623, 0.3035, 0.7994], ["O", 0.3218, 0.1449, 0.8536], ["Ga", 0.3745, 0.0346, 0.6716], ["Ga", 0.3854, 0.6177, 0.7801], ["O", 0.9944, 0.1699, 0.7842], ["Ga", 0.8189, 0.5109, 0.6684], ["Ga", 0.6424, 0.1593, 0.9433], ["Ga", 0.1375, 0.1198, 0.9397], ["O", 0.6292, 0.1877, 0.8602], ["O", 0.5136, 0.5038, 0.9642], ["Ga", 0.0903, 0.3322, 0.704], ["O", 0.4157, 0.03, 0.8079], ["O", 0.6456, 0.3195, 0.9648], ["Ga", 0.7057, 0.3731, 0.7257], ["O", 0.0304, 0.3406, 0.7412], ["O", 0.5332, 0.1623, 0.693], ["Ga", 0.1647, 0.3255, 0.7681], ["O", 0.9829, 0.1422, 0.9226], ["O", 0.336, 0.678, 0.645], ["O", 0.1901, 0.5188, 0.689], ["O", 0.616, 0.5303, 0.9151], ["Ga", 0.6628, 0.8676, 0.7729], ["O", 0.7952, 0.8368, 0.6956], ["O", 0.3885, 0.0279, 0.7506], ["Ga", 0.9876, 0.5556, 0.9185], ["Ga", 0.4834, 0.8919, 0.8171], ["Ga", 0.5064, 0.4746, 0.7561], ["Ga", 0.1503, 0.4206, 0.8787], ["Ga", 0.9078, 0.8147, 0.8177], ["O", 0.1737, 0.8473, 0.9636], ["Ga", 0.6793, 0.3652, 0.8824], ["O", 0.5751, 0.2438, 0.9141], ["O", 0.2028, 0.17, 0.7561], ["O", 0.8193, 0.1785, 0.9641], ["Ga", 0.5998, 0.55, 0.8273], ["Si", 0.2539, 0.1942, 0.8799], ["O", 0.9968, 0.992, 0.9649], ["Ga", 0.4946, 0.2079, 0.8345], ["O", 0.6822, 0.8395, 0.9626], ["O", 0.702, 0.5507, 0.6962], ["O", 0.0853, 0.9172, 0.7973], ["O", 0.3293, 0.1542, 0.6441], ["Ga", 0.0046, 0.8332, 0.6679], ["O", 0.1721, 0.7603, 0.7522], ["O", 0.6724, 0.0015, 0.6908], ["O", 0.5285, 0.7496, 0.8053], ["Ga", 0.4785, 0.5249, 0.889], ["O", 0.8174, 0.3705, 0.6944], ["O", 0.7787, 0.8105, 0.9135], ["Ga", 0.4967, 0.3434, 0.9377]]}, "structure_after_r2scan": {"lattice_angstrom": [[9.228, 5.328, 0.0], [-9.228, 5.328, 0.0], [0.0, 0.0, 45.039]], "sites_fractional": [["Si", 0.9998, 0.5025, 0.6092], ["Si", 0.1681, 0.8331, 0.6081], ["Si", 0.0023, 0.9991, 0.6092], ["Si", 0.166, 0.3306, 0.6087], ["Si", 0.3344, 0.6671, 0.6078], ["Si", 0.3351, 0.1659, 0.6077], ["Si", 0.4952, 0.4978, 0.6098], ["Si", 0.6642, 0.8324, 0.6087], ["Si", 0.4998, 0.9983, 0.6074], ["Si", 0.6677, 0.3349, 0.6083], ["Si", 0.8328, 0.6667, 0.6078], ["Si", 0.8305, 0.1683, 0.6102], ["C", 0.1673, 0.667, 0.5948], ["C", 0.3332, 0.9988, 0.5943], ["C", 0.1667, 0.1647, 0.5946], ["C", 0.331, 0.4993, 0.5945], ["C", 0.4993, 0.8329, 0.5937], ["C", 0.5002, 0.3338, 0.5949], ["C", 0.6653, 0.665, 0.5953], ["C", 0.8353, 0.0012, 0.5963], ["C", 0.665, 0.1665, 0.5945], ["C", 0.8338, 0.5011, 0.5944], ["C", 0.0007, 0.8332, 0.5949], ["C", 0.9996, 0.3342, 0.5959], ["Si", 0.1667, 0.6665, 0.5526], ["Si", 0.3333, 0.9996, 0.5524], ["Si", 0.1663, 0.1661, 0.5526], ["Si", 0.3329, 0.4999, 0.5527], ["Si", 0.4998, 0.8331, 0.5523], ["Si", 0.5001, 0.3336, 0.5529], ["Si", 0.6661, 0.6659, 0.553], ["Si", 0.8341, 0.0005, 0.5534], ["Si", 0.6664, 0.1666, 0.5527], ["Si", 0.8333, 0.5, 0.5526], ["Si", 0.0001, 0.8335, 0.5526], ["Si", 0.9999, 0.3336, 0.5533], ["C", 0.1667, 0.5, 0.5387], ["C", 0.3333, 0.8333, 0.5387], ["C", 0.1667, 1.0, 0.5387], ["C", 0.3333, 0.3333, 0.5387], ["C", 0.5, 0.6667, 0.5387], ["C", 0.5, 0.1667, 0.5387], ["C", 0.6667, 0.5, 0.5387], ["C", 0.8333, 0.8333, 0.5387], ["C", 0.6667, 1.0, 0.5387], ["C", 0.8333, 0.3333, 0.5387], ["C", 0.0, 0.6667, 0.5387], ["C", 0.0, 0.1667, 0.5387], ["Si", 0.1667, 0.5, 0.4966], ["Si", 0.3333, 0.8333, 0.4966], ["Si", 0.1667, 1.0, 0.4966], ["Si", 0.3333, 0.3333, 0.4966], ["Si", 0.5, 0.6667, 0.4966], ["Si", 0.5, 0.1667, 0.4966], ["Si", 0.6667, 0.5, 0.4966], ["Si", 0.8333, 0.8333, 0.4966], ["Si", 0.6667, 1.0, 0.4966], ["Si", 0.8333, 0.3333, 0.4966], ["Si", 0.0, 0.6667, 0.4966], ["Si", 0.0, 0.1667, 0.4966], ["C", 0.1667, 0.6667, 0.4826], ["C", 0.3333, 0.0, 0.4826], ["C", 0.1667, 0.1667, 0.4826], ["C", 0.3333, 0.5, 0.4826], ["C", 0.5, 0.8333, 0.4826], ["C", 0.5, 0.3333, 0.4826], ["C", 0.6667, 0.6667, 0.4826], ["C", 0.8333, 0.0, 0.4826], ["C", 0.6667, 0.1667, 0.4826], ["C", 0.8333, 0.5, 0.4826], ["C", 0.0, 0.8333, 0.4826], ["C", 0.0, 0.3333, 0.4826], ["Si", 0.1667, 0.6667, 0.4407], ["Si", 0.3333, 0.0, 0.4407], ["Si", 0.1667, 0.1667, 0.4407], ["Si", 0.3333, 0.5, 0.4407], ["Si", 0.5, 0.8333, 0.4407], ["Si", 0.5, 0.3333, 0.4407], ["Si", 0.6667, 0.6667, 0.4407], ["Si", 0.8333, 0.0, 0.4407], ["Si", 0.6667, 0.1667, 0.4407], ["Si", 0.8333, 0.5, 0.4407], ["Si", 0.0, 0.8333, 0.4407], ["Si", 0.0, 0.3333, 0.4407], ["C", 1.0, 0.5, 0.4269], ["C", 0.1667, 0.8333, 0.4269], ["C", 0.0, 0.0, 0.4269], ["C", 0.1667, 0.3333, 0.4269], ["C", 0.3333, 0.6667, 0.4269], ["C", 0.3333, 0.1667, 0.4269], ["C", 0.5, 0.5, 0.4269], ["C", 0.6667, 0.8333, 0.4269], ["C", 0.5, 1.0, 0.4269], ["C", 0.6667, 0.3333, 0.4269], ["C", 0.8333, 0.6667, 0.4269], ["C", 0.8333, 0.1667, 0.4269], ["Si", 1.0, 0.5, 0.3848], ["Si", 0.1667, 0.8333, 0.3848], ["Si", 0.0, 0.0, 0.3848], ["Si", 0.1667, 0.3333, 0.3848], ["Si", 0.3333, 0.6667, 0.3848], ["Si", 0.3333, 0.1667, 0.3848], ["Si", 0.5, 0.5, 0.3848], ["Si", 0.6667, 0.8333, 0.3848], ["Si", 0.5, 1.0, 0.3848], ["Si", 0.6667, 0.3333, 0.3848], ["Si", 0.8333, 0.6667, 0.3848], ["Si", 0.8333, 0.1667, 0.3848], ["C", 0.1667, 0.6667, 0.3708], ["C", 0.3333, 0.0, 0.3708], ["C", 0.1667, 0.1667, 0.3708], ["C", 0.3333, 0.5, 0.3708], ["C", 0.5, 0.8333, 0.3708], ["C", 0.5, 0.3333, 0.3708], ["C", 0.6667, 0.6667, 0.3708], ["C", 0.8333, 0.0, 0.3708], ["C", 0.6667, 0.1667, 0.3708], ["C", 0.8333, 0.5, 0.3708], ["C", 0.0, 0.8333, 0.3708], ["C", 0.0, 0.3333, 0.3708], ["H", 0.1667, 0.6667, 0.3471], ["H", 0.3333, 0.0, 0.3471], ["H", 0.1667, 0.1667, 0.3471], ["H", 0.3333, 0.5, 0.3471], ["H", 0.5, 0.8333, 0.3471], ["H", 0.5, 0.3333, 0.3471], ["H", 0.6667, 0.6667, 0.3471], ["H", 0.8333, 0.0, 0.3471], ["H", 0.6667, 0.1667, 0.3471], ["H", 0.8333, 0.5, 0.3471], ["H", 0.0, 0.8333, 0.3471], ["H", 0.0, 0.3333, 0.3471], ["Si", 0.9987, 0.4992, 0.9976], ["Si", 0.1671, 0.8351, 0.9991], ["Si", 0.9995, 0.9971, 0.0007], ["Si", 0.167, 0.3319, 0.9998], ["Si", 0.3331, 0.6689, 0.9982], ["Si", 0.3333, 0.1696, 0.9993], ["Si", 0.5011, 0.5003, 0.0005], ["Si", 0.6686, 0.8353, 0.9998], ["Si", 0.498, 0.9994, 0.0006], ["Si", 0.6639, 0.3323, 0.0012], ["Si", 0.8352, 0.6656, 0.9999], ["Si", 0.8316, 0.1683, 0.0015], ["C", 0.1647, 0.6656, 0.0126], ["C", 0.3332, 0.0025, 0.0136], ["C", 0.1666, 0.166, 0.0139], ["C", 0.3333, 0.501, 0.0127], ["C", 0.5007, 0.8336, 0.0135], ["C", 0.4986, 0.3335, 0.0144], ["C", 0.6676, 0.6681, 0.0138], ["C", 0.8337, 0.0017, 0.0138], ["C", 0.6651, 0.166, 0.0146], ["C", 0.8338, 0.4983, 0.0133], ["C", 0.0003, 0.8319, 0.0142], ["C", 0.0007, 0.3348, 0.0132], ["Si", 0.1657, 0.6659, 0.055], ["Si", 0.333, 0.0006, 0.0556], ["Si", 0.167, 0.1664, 0.0558], ["Si", 0.3332, 0.5004, 0.0553], ["Si", 0.5, 0.833, 0.0555], ["Si", 0.4993, 0.333, 0.0561], ["Si", 0.6667, 0.667, 0.0557], ["Si", 0.8331, 0.0001, 0.0559], ["Si", 0.6661, 0.1662, 0.0562], ["Si", 0.8341, 0.4999, 0.0555], ["Si", 0.0003, 0.8328, 0.0558], ["Si", 0.0004, 0.3342, 0.0556], ["C", 0.1667, 0.5, 0.0698], ["C", 0.3333, 0.8333, 0.0698], ["C", 0.1667, 1.0, 0.0698], ["C", 0.3333, 0.3333, 0.0698], ["C", 0.5, 0.6667, 0.0698], ["C", 0.5, 0.1667, 0.0698], ["C", 0.6667, 0.5, 0.0698], ["C", 0.8333, 0.8333, 0.0698], ["C", 0.6667, 1.0, 0.0698], ["C", 0.8333, 0.3333, 0.0698], ["C", 0.0, 0.6667, 0.0698], ["C", 0.0, 0.1667, 0.0698], ["Si", 0.1667, 0.5, 0.1118], ["Si", 0.3333, 0.8333, 0.1118], ["Si", 0.1667, 1.0, 0.1118], ["Si", 0.3333, 0.3333, 0.1118], ["Si", 0.5, 0.6667, 0.1118], ["Si", 0.5, 0.1667, 0.1118], ["Si", 0.6667, 0.5, 0.1118], ["Si", 0.8333, 0.8333, 0.1118], ["Si", 0.6667, 1.0, 0.1118], ["Si", 0.8333, 0.3333, 0.1118], ["Si", 0.0, 0.6667, 0.1118], ["Si", 0.0, 0.1667, 0.1118], ["C", 0.1667, 0.6667, 0.1258], ["C", 0.3333, 0.0, 0.1258], ["C", 0.1667, 0.1667, 0.1258], ["C", 0.3333, 0.5, 0.1258], ["C", 0.5, 0.8333, 0.1258], ["C", 0.5, 0.3333, 0.1258], ["C", 0.6667, 0.6667, 0.1258], ["C", 0.8333, 0.0, 0.1258], ["C", 0.6667, 0.1667, 0.1258], ["C", 0.8333, 0.5, 0.1258], ["C", 0.0, 0.8333, 0.1258], ["C", 0.0, 0.3333, 0.1258], ["Si", 0.1667, 0.6667, 0.1677], ["Si", 0.3333, 0.0, 0.1677], ["Si", 0.1667, 0.1667, 0.1677], ["Si", 0.3333, 0.5, 0.1677], ["Si", 0.5, 0.8333, 0.1677], ["Si", 0.5, 0.3333, 0.1677], ["Si", 0.6667, 0.6667, 0.1677], ["Si", 0.8333, 0.0, 0.1677], ["Si", 0.6667, 0.1667, 0.1677], ["Si", 0.8333, 0.5, 0.1677], ["Si", 0.0, 0.8333, 0.1677], ["Si", 0.0, 0.3333, 0.1677], ["C", 1.0, 0.5, 0.1816], ["C", 0.1667, 0.8333, 0.1816], ["C", 0.0, 0.0, 0.1816], ["C", 0.1667, 0.3333, 0.1816], ["C", 0.3333, 0.6667, 0.1816], ["C", 0.3333, 0.1667, 0.1816], ["C", 0.5, 0.5, 0.1816], ["C", 0.6667, 0.8333, 0.1816], ["C", 0.5, 1.0, 0.1816], ["C", 0.6667, 0.3333, 0.1816], ["C", 0.8333, 0.6667, 0.1816], ["C", 0.8333, 0.1667, 0.1816], ["Si", 1.0, 0.5, 0.2236], ["Si", 0.1667, 0.8333, 0.2236], ["Si", 0.0, 0.0, 0.2236], ["Si", 0.1667, 0.3333, 0.2236], ["Si", 0.3333, 0.6667, 0.2236], ["Si", 0.3333, 0.1667, 0.2236], ["Si", 0.5, 0.5, 0.2236], ["Si", 0.6667, 0.8333, 0.2236], ["Si", 0.5, 1.0, 0.2236], ["Si", 0.6667, 0.3333, 0.2236], ["Si", 0.8333, 0.6667, 0.2236], ["Si", 0.8333, 0.1667, 0.2236], ["C", 0.1667, 0.6667, 0.2376], ["C", 0.3333, 0.0, 0.2376], ["C", 0.1667, 0.1667, 0.2376], ["C", 0.3333, 0.5, 0.2376], ["C", 0.5, 0.8333, 0.2376], ["C", 0.5, 0.3333, 0.2376], ["C", 0.6667, 0.6667, 0.2376], ["C", 0.8333, 0.0, 0.2376], ["C", 0.6667, 0.1667, 0.2376], ["C", 0.8333, 0.5, 0.2376], ["C", 0.0, 0.8333, 0.2376], ["C", 0.0, 0.3333, 0.2376], ["H", 0.1667, 0.6667, 0.2614], ["H", 0.3333, 0.0, 0.2614], ["H", 0.1667, 0.1667, 0.2614], ["H", 0.3333, 0.5, 0.2614], ["H", 0.5, 0.8333, 0.2614], ["H", 0.5, 0.3333, 0.2614], ["H", 0.6667, 0.6667, 0.2614], ["H", 0.8333, 0.0, 0.2614], ["H", 0.6667, 0.1667, 0.2614], ["H", 0.8333, 0.5, 0.2614], ["H", 0.0, 0.8333, 0.2614], ["H", 0.0, 0.3333, 0.2614], ["Ga", 0.8183, 0.9757, 0.9308], ["Ga", 0.9855, 0.7003, 0.7359], ["O", 0.986, 0.8671, 0.7384], ["O", 0.792, 0.9878, 0.7405], ["O", 0.3377, 0.463, 0.7509], ["O", 0.2313, 0.043, 0.6953], ["O", 0.4149, 0.8852, 0.9074], ["Si", 0.8105, 0.9886, 0.7038], ["O", 0.4964, 0.0003, 0.9639], ["O", 0.6364, 0.6588, 0.743], ["Ga", 0.3063, 0.8161, 0.9418], ["Ga", 0.6879, 0.6701, 0.9454], ["O", 0.9729, 0.4901, 0.8092], ["O", 0.3828, 0.3218, 0.9025], ["O", 0.0112, 0.688, 0.6929], ["O", 0.5089, 0.6594, 0.692], ["O", 0.4506, 0.7793, 0.7511], ["O", 0.3357, 0.6825, 0.9624], ["O", 0.6826, 0.3441, 0.6446], ["Ga", 0.3128, 0.7188, 0.8825], ["O", 0.4759, 0.4365, 0.7982], ["Ga", 0.5668, 0.1097, 0.776], ["O", 0.1669, 0.5533, 0.8531], ["O", 0.0112, 0.3885, 0.9062], ["O", 0.6466, 0.9961, 0.79], ["O", 0.8471, 0.5268, 0.8936], ["Ga", 0.805, 0.4553, 0.7918], ["O", 0.9663, 0.1263, 0.6949], ["O", 0.4764, 0.8471, 0.8568], ["Ga", 0.5168, 0.8302, 0.6694], ["Ga", 0.0173, 0.988, 0.7699], ["O", 0.8491, 0.6731, 0.645], ["O", 0.0004, 0.5261, 0.6457], ["O", 0.8199, 0.1765, 0.6456], ["O", 0.8336, 0.869, 0.791], ["O", 0.6127, 0.6309, 0.8612], ["Ga", 0.5709, 0.0039, 0.8843], ["O", 0.1674, 0.6961, 0.9103], ["O", 0.596, 0.3812, 0.8526], ["O", 0.9906, 0.4769, 0.9599], ["Ga", 0.7954, 0.6877, 0.8836], ["O", 0.2555, 0.7289, 0.8082], ["O", 0.3323, 0.1888, 0.9617], ["O", 0.1694, 0.832, 0.6459], ["O", 0.8371, 0.5161, 0.7513], ["Ga", 0.3345, 0.1479, 0.7301], ["O", 0.6491, 0.829, 0.6439], ["O", 0.5179, 0.3194, 0.7387], ["Ga", 0.1851, 0.165, 0.668], ["O", 0.7804, 0.5979, 0.8093], ["O", 0.1768, 0.2621, 0.8661], ["O", 0.7056, 0.0538, 0.9146], ["Ga", 0.3466, 0.4915, 0.6718], ["O", 0.1736, 0.3169, 0.6448], ["O", 0.0257, 0.9934, 0.6473], ["Si", 0.6574, 0.6673, 0.7059], ["O", 0.1584, 0.3178, 0.9634], ["Ga", 0.8668, 0.1716, 0.7594], ["Ga", 0.6928, 0.1852, 0.6719], ["Ga", 0.2382, 0.8766, 0.7877], ["O", 0.2059, 0.4745, 0.7972], ["O", 0.2624, 0.3158, 0.6962], ["Ga", 0.0015, 0.2979, 0.9424], ["O", 0.3356, 0.5596, 0.8938], ["O", 0.3432, 0.8316, 0.6903], ["O", 0.4935, 0.9907, 0.6445], ["Ga", 0.1659, 0.6567, 0.6699], ["O", 0.4768, 0.4882, 0.6453], ["O", 0.1874, 0.0587, 0.9048], ["Ga", 0.3443, 0.8405, 0.7312], ["Si", 0.1392, 0.557, 0.8172], ["O", 0.7236, 0.2156, 0.75], ["O", 0.9296, 0.7992, 0.8572], ["O", 0.8324, 0.6577, 0.964], ["O", 0.6353, 0.2765, 0.8002], ["O", 0.3338, 0.1365, 0.8539], ["Ga", 0.3725, 0.0291, 0.6711], ["Ga", 0.3652, 0.6159, 0.7751], ["O", 0.9963, 0.1537, 0.7844], ["Ga", 0.8156, 0.5049, 0.6688], ["Ga", 0.6467, 0.1503, 0.9432], ["Ga", 0.1448, 0.1126, 0.9398], ["O", 0.6362, 0.1656, 0.8608], ["O", 0.5169, 0.4999, 0.9639], ["Ga", 0.0895, 0.3258, 0.7041], ["O", 0.4207, 0.0073, 0.8083], ["O", 0.6456, 0.3135, 0.9649], ["Ga", 0.7033, 0.3552, 0.7263], ["O", 0.0346, 0.327, 0.7421], ["O", 0.5309, 0.1545, 0.6934], ["Ga", 0.1693, 0.309, 0.7687], ["O", 0.993, 0.1391, 0.9222], ["O", 0.3346, 0.6726, 0.6451], ["O", 0.1882, 0.5131, 0.6894], ["O", 0.6244, 0.5305, 0.9147], ["Ga", 0.6682, 0.8399, 0.771], ["O", 0.7933, 0.8294, 0.6956], ["O", 0.3895, 0.0192, 0.7509], ["Ga", 0.9928, 0.5476, 0.9197], ["Ga", 0.4917, 0.868, 0.8165], ["Ga", 0.5118, 0.4674, 0.7589], ["Ga", 0.1531, 0.4065, 0.8797], ["Ga", 0.9085, 0.7937, 0.8182], ["O", 0.177, 0.845, 0.9632], ["Ga", 0.6907, 0.345, 0.8824], ["O", 0.5822, 0.2356, 0.9144], ["O", 0.206, 0.1558, 0.7567], ["O", 0.8229, 0.1763, 0.9641], ["Ga", 0.6017, 0.5254, 0.8275], ["Si", 0.2644, 0.1846, 0.8802], ["O", 0.997, 0.99, 0.9647], ["Ga", 0.5052, 0.1914, 0.8346], ["O", 0.6851, 0.8364, 0.9627], ["O", 0.7004, 0.5458, 0.6972], ["O", 0.0893, 0.9015, 0.7987], ["O", 0.3295, 0.1511, 0.6443], ["Ga", 0.0032, 0.8253, 0.6671], ["O", 0.1688, 0.7496, 0.7521], ["O", 0.6699, 0.9944, 0.691], ["O", 0.5219, 0.7185, 0.8008], ["Ga", 0.4788, 0.5146, 0.8898], ["O", 0.8146, 0.3621, 0.6944], ["O", 0.7844, 0.8046, 0.9134], ["Ga", 0.5069, 0.3386, 0.9385]]}, "definitions": "The barrier for holes is the channel's valence edge less the insulator's, and that for electrons is the insulator's conduction edge less the channel's. By our own rule, the glass's valence edge passes over one filled level for every 20 anions, which in oxides usually puts it 0.2 to 0.7 eV under the highest, and with nitrogen can put it further. Its conduction edge passes over up to as many empty levels that are spread over fewer than ten atoms.", "run_times": ["r²SCAN and HSE06 on the channel's crystal (8 atoms): 8 s on 16 vCPUs (Intel Xeon).", "melt, quench and vibrations of the glass with PET-MAD, 6 runs (125 atoms): 2,671 to 3,158 s each on 4 vCPUs (AMD EPYC).", "r²SCAN relaxation of the glass in the DFT code, 6 runs (125 atoms): 157 to 601 s each on 16 vCPUs (AMD EPYC, Intel Xeon).", "levels of the glass in the DFT code, once with HSE06 and twice with dielectric-dependent PBE0, 6 runs (125 atoms): 372 to 672 s each on 16 vCPUs (AMD EPYC).", "melt and quench of the insulator on the channel with PET-MAD, 10 runs (292 atoms): 791 to 5,777 s each on 16 vCPUs (AMD EPYC, Intel Xeon).", "r²SCAN relaxation of the stack in the DFT code, 10 runs (388 atoms): 163 to 509 s each on 16 vCPUs (AMD EPYC, Intel Xeon)."]}